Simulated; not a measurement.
{"formula": "Ca2SiB2O7", "space_group": "P-42_1m", "property": "point defect", "of": {"defect": "Ge on B's site"}, "method": {"name": "DD-RSH-CAM supercell at one k-point, with the atoms held where r²SCAN left them after a search in PBEsol, and corrected for its size", "program": "VASP 6.6.1, with our DFT code for the band gap and the permittivities, and pydefect 0.10.1 for the correction", "known_error": "Seventeen donors' levels were 0.19 eV from measured ones on average, but the six deeper than 0.1 eV were 0.4 off and the worst 1.7."}, "notes": ["Charges from +1 to −3 were calculated, in a supercell of 96 atoms whose images lie 10.0 Å apart. There, at one mean-value k-point, away from Γ, VASP relaxed 20 defect structures with PBEsol, and then, with r²SCAN, the best at each charge that the defect held. A relaxation stops, often at its first step in the second functional, once it is predicted to gain under 4 meV more in the first or 8 meV in the second, and that gain is counted. One that runs out of steps may have up to 50 meV left. The size correction (after Kumagai and Oba) uses a static permittivity of 7.6 to 9.4 by axis.", "Only the nearest neighbours are listed, so longer bonds may be left out.", "In our tests on nine oxides of Zn, Cd or main-group metals, DD-RSH-CAM's gap was always wider than the measured one, by 0.7 eV on average. So this gap may be too wide, and levels may lie nearer one edge or both than is given.", "The remaining notes are on the crystal's structure and ground state.", "The gap in r²SCAN is typically 20 to 30% too narrow, by our tests."], "caution": "Some of these results are doubtful; see the notes after them.", "values": {"host_band_gap_eV": 9.78, "stable_charges": [1, -1, -3], "transition_levels": [{"charges": "+1/-1", "above_valence_band_eV": 6.04, "below_conduction_band_eV": 3.74}, {"charges": "-1/-3", "above_valence_band_eV": 7.62, "below_conduction_band_eV": 2.16}]}, "structure": {"cell": {"a": 7.103, "c": 4.806}, "sites": [["Ca", "4e", 0.1604, 0.6604, 0.4895], ["Si", "2a", 0, 0, 0], ["B", "4e", 0.3671, 0.8671, 0.0381], ["O", "2c", 0, 0.5, 0.8413], ["O", "4e", 0.3559, 0.8559, 0.7513], ["O", "8f", 0.0788, 0.1763, 0.813]], "relaxed_in": "r²SCAN", "starting_structure": "a measured one from the Crystallography Open Database"}, "ground_state": {"method": "r²SCAN", "program": "our DFT code", "energy_above_hull_meV_per_atom": 0, "magnetic_order": "none"}, "notes_on_the_results": {"notes": ["VASP then ran DD-RSH-CAM on five of the defect's structures and on the perfect cell, with the atoms held. Those are the states that were stable in r²SCAN or might become so, and the hybrid hasn't tested any other charge. The valence-band top is the perfect cell's highest level, moved by r²SCAN's step from its k-point to the true top, and the gap of 9.8 eV is DD-RSH-CAM's by our DFT code. DD-RSH-CAM's share of exact exchange falls from 100% at short range to 33% at long range, which is the inverse of the crystal's electronic permittivity, and is half way between at 0.3 Å.", "As the Fermi level rises through the gap, the defect's charge goes from +1 to −1, then −3. (+1/−1) lies 6.04 eV above the valence-band top and 3.74 eV below the conduction-band bottom. It takes more than one electron at once (negative U), and there the charge 0 lies 0.46 eV higher. (−1/−3) lies 7.62 eV above the valence-band top and 2.16 eV below the conduction-band bottom. It takes more than one electron at once (negative U), and there the charge −2 lies 0.24 eV higher.", "Counting from the valence-band top, the study from r²SCAN's energies, in HSE06's gap of 7.7 eV, has (+1/−1) at 4.38 eV; (−1/−3) at 6.06 eV. That puts (+1/−1) 3.35 eV and (−1/−3) 1.66 eV below HSE06's conduction-band bottom.", "At a charge of +1, it has 4 O at 1.69 to 1.79 Å, where B had 4 O at 1.38 to 1.58 Å. At a charge of −1, it has 3 O at 1.76 to 1.95 Å, where B had 4 O at 1.38 to 1.58 Å (of which 1 O is now 2.57 Å away), and lies 0.4 Å off the site, and one O atom has moved 1.1 Å away from the defect's site. At a charge of −3, it has 2 O at 1.79 to 1.93 Å, where B had 4 O at 1.38 to 1.58 Å (of which 2 O are now 2.77 Å away), and lies 0.5 Å off the site, and 2 O atoms have moved 1.1 to 1.2 Å away from the defect's site.", "At a charge of −1, DD-RSH-CAM leaves a force of 1.4 eV/Å, net of any in the perfect cell, on an atom, so that state might gain up to some tenths of an eV by relaxing."]}, "run_times": {"this_property": ["Our DFT code, r²SCAN DFPT permittivity and Born charges with their ground state (24 atoms, 48 k-points, further k-points of its own for the field's response): 13 s on 16 vCPUs (AMD EPYC).", "Our DFT code, RPA@r²SCAN dielectric matrix at one q-point with its ground state (24 atoms, 2 k-points, 1,011 empty bands, 150 eV screening cutoff): 22 s on 16 vCPUs (Intel Xeon).", "Our DFT code, DD-RSH-CAM single point (24 atoms, 36 k-points): 69 s on 16 vCPUs (Intel Xeon Platinum 8259CL).", "Our DFT code, DD-RSH-CAM's screened stand-in single point with band energies (24 atoms, 36 k-points, bands at 1 k-point): 77 s on 16 vCPUs (Intel Xeon).", "Our DFT code, r²SCAN single point (24 atoms, 48 k-points): 16 s on 4 vCPUs (Intel Xeon).", "Our DFT code, HSE06 single point with band energies (24 atoms, 36 k-points, bands at 1 k-point): 24 s on 16 vCPUs (AMD EPYC).", "Our DFT code, r²SCAN single point with band energies (24 atoms, 108 k-points, bands at 4 k-points): 21 s on 4 vCPUs (Intel Xeon).", "Our DFT code, r²SCAN DFPT Γ-point phonons, permittivity and Born charges with their ground state (24 atoms, 48 k-points, further k-points of its own for the field's response): 52 s on 16 vCPUs (AMD EPYC).", "pydefect, finite-size charge corrections, 25 runs: 1 to 2 s each on 4 vCPUs (AMD EPYC), summing to 37 s.", "Its runs, timed or not, include those on the perfect crystal, and the semilocal search for the defect's structures."]}}